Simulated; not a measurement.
{"what": "The passage of one Si atom through monolayer 1H-WS₂ with no defect.", "series": ["Non-metal atoms through monolayer 1H-WS₂ with no defect (the atom changes)", "Si atoms through openings in monolayer 1H-WS₂ (the opening changes)", "Si atoms through sheets with no defect (the sheet changes)"], "method": "Plane-wave PAW DFT in VASP 6.6.1, with Gaussian smearing of 0.01 eV, and a correction of the energy for the cell's dipole. Structures, and every value that names no other method, are from r²SCAN+rVV10 on Γ alone, at its own lattice constant. Structures, paths and vibrations are on quicker settings (450 eV, coarser grids and softer datasets), and the values under energies are single points at 500 eV. At each minimum and top the next lower total moment was tried too. So was the next higher, if the free guest and the empty sheet have that much, if moments were opposed, or if the gap for turning a spin was under 1.2 eV. Where a low-lying state had two or more unpaired electrons on separate atoms, one start with those opposed was tried as well. The values of HSE06+D3(BJ), rev-vdW-DF2, RPBE+D3(0) are single points at those structures, from r²SCAN+rVV10's lowest spin state and any of another total within 0.4 eV, and not their own minima or saddles. D3 is added by the library dftd3, with no three-body term. Each value under energies includes the change that r²SCAN+rVV10 gave on a shifted 2×2 k-mesh. The periodic cell is neutral, with one guest, and the sheet free-standing, with no substrate or field. Spin is collinear, with no spin–orbit coupling. Energies are static, with no zero-point or thermal terms, except where they say so.", "search": "The learned potential PET-MAD-S 1.6 proposed the structures: it dropped the atom on up to ten spots of each face (or of one, where they're alike) and put it at 16 random places in the sheet, all within 2.4 Å of the cell's middle, and relaxed 10 ways through, of which 3 had their minima relaxed in DFT. The minima and tops given here were then relaxed in r²SCAN+rVV10, with every atom free and the cell fixed, by our own optimiser. A hop's images were roughly relaxed across it, each with a spring to its proposed place, and its saddle was then converged with no spring. A saddle's order was tested only in the guest's own vibrations. The atom was also dropped on any of the usual sites that those lacked in r²SCAN+rVV10 itself, and straight over the potential's best landing if that lay within the sheet and no other drop had reached it. The path is the lowest over all those hops, which may be joined through copies by symmetry. Hops that looked far lower than the highest weren't climbed. No path was tried on which the atom stays behind in place of one of the sheet's, or carries one away, so a lower route may exist.", "lab_check": "This kind missed its only measured barrier: r²SCAN+rVV10 gives 4.2 eV for H through flat graphene, four times the 1.0 eV that one lab infers for it (Sun et al., arXiv:1912.09220), perhaps of another process. H's binding to graphene is within 3% of a value inferred from its lifetime on graphite, and Si's bond in graphene's vacancy within 4% of its imaged length. Six of seven observed sites or moments are right. The exception is H on h-BN, which is seen on B in a thin film, and here rests unbonded. Nothing is checked for the chalcogenides, or for a barrier at a defect.", "known_errors": "The search can miss a lower path or minimum. Two random cases that were searched again, harder and from another seed, gave the same within 1 meV, which is too few to say how often. The cell's size is still untested for atoms. The other functionals are at the main one's lattice constant, so part of their spread is strain. In graphene and h-BN, RPBE gains about 0.8 eV for each Å by which the sheet's bonds lengthen in all, which can be most of a low barrier, and rev-vdW-DF2 a third of that. ", "definitions": "A minimum counts if the guest has pulled none of the sheet's atoms from its place, or else only where no other was found. A landing is the lowest such one that an atom dropped from that side relaxed into, which can lie within the sheet, or any lower one on the paths at over 2.1 Å from the middle on that side, if the way from there has the same top. A barrier is the path's top over that landing, so it leaves out the energy to get away again afterwards. The binding energy is the free atom's and the empty sheet's, less that of the deepest minimum that counts, which needn't lie on the path. A height is over the sheet's middle plane, as that lies about the atom.", "empty_sheet": {"cell": "W27S54", "lattice_constant_A": 3.175, "faces_are_alike": true, "widest_straight_channel_radius_to_the_nuclei_A": 1.83, "cell_moment_muB": 0, "gap_between_the_cells_levels_at_Γ_eV": {"r²SCAN+rVV10": 1.95, "HSE06+D3(BJ)": 2.32}}, "free_atom_moment_muB": {"r²SCAN+rVV10": 2.0, "HSE06+D3(BJ)": 2.0, "rev-vdW-DF2": 2.0, "RPBE+D3(0)": 2.0}, "outcome": "In r²SCAN+rVV10 the top lies 2.0 eV over the free atom, so a landed atom leaves the sheet more easily than it passes, unless leaving has as high a barrier, which wasn't calculated. In r²SCAN+rVV10 the cell's moment is 2 μB at the upper landing and 0 at the top, so the barrier assumes that the spin changes freely on the way.", "energies": {"barrier_from_above_eV": {"r²SCAN+rVV10": 3.28, "HSE06+D3(BJ)": 2.91, "rev-vdW-DF2": 3.31, "RPBE+D3(0)": 3.52}, "binding_energy_eV": {"r²SCAN+rVV10": 1.33, "HSE06+D3(BJ)": 1.46, "rev-vdW-DF2": 1.36, "RPBE+D3(0)": 1.41}, "top_over_the_free_atom_eV": {"r²SCAN+rVV10": 1.96, "HSE06+D3(BJ)": 1.45, "rev-vdW-DF2": 1.95, "RPBE+D3(0)": 2.11}}, "agreement": {"barrier_from_above": "The 4 functionals span 0.61 eV (19% of r²SCAN+rVV10's value), and agree on the sign.", "binding_energy": "The 4 functionals span 0.13 eV (10% of r²SCAN+rVV10's value), and agree on the sign.", "top_over_the_free_atom": "The 4 functionals span 0.66 eV (34% of r²SCAN+rVV10's value), and agree on the sign."}, "the_guest's_vibrations_per_cm": {"about": "Harmonic, and negative where imaginary. The sheet is held still, so the top's lowest, which is taken as the one along the path, can be real. Those under about 100, or 200 for H, are within the noise.", "at_the_landing_from_above": [67, 72, 281], "at_the_top": [234, 431, 579]}, "what_zero_point_energy_would_add_to_the_barrier_eV": 0.04, "rates": {"about": "Passages a second of an atom at the upper landing, by harmonic transition-state theory with no tunnelling: the prefactor times exp(−barrier/kT). The prefactor has only the guest's own vibrations and zero-point energy, with the sheet held still and soft or imaginary modes taken as at least 50 cm⁻¹, so it's rough, by a factor of ten or more. It leaves out getting away on the far side, and the atom's leaving, pairing or etching the sheet by easier ways.", "at_25_C": {"log10_of_the_prefactor_per_s": 11.0, "log10_of_the_rate_per_s": {"r²SCAN+rVV10": -44.4, "HSE06+D3(BJ)": -38.2, "rev-vdW-DF2": -44.9, "RPBE+D3(0)": -48.5}, "spread_in_decades": 10.3}, "at_400_C": {"log10_of_the_prefactor_per_s": 11.2, "log10_of_the_rate_per_s": {"r²SCAN+rVV10": -13.4, "HSE06+D3(BJ)": -10.6, "rev-vdW-DF2": -13.6, "RPBE+D3(0)": -15.2}, "spread_in_decades": 4.6}}, "landing_from_above": {"height_A": 3.76, "nearest_neighbours_A": {"S": [2.2]}, "moment_in_the_guest's_paw_sphere_muB": 0.44, "guest_bader_charge_e": 0.43, "largest_move_of_a_sheet_atom_A": 0.03, "cell_moment_muB": {"r²SCAN+rVV10": 2.0, "HSE06+D3(BJ)": 2.0, "rev-vdW-DF2": 2.0, "RPBE+D3(0)": 2.0}, "gap_between_the_cells_levels_at_Γ_eV": {"r²SCAN+rVV10": 1.0, "HSE06+D3(BJ)": 1.32}}, "top_of_the_path": {"height_A": 0.75, "nearest_neighbours_A": {"S": [2.15, 2.23, 2.24], "W": [2.3, 2.31, 2.41]}, "moment_in_the_guest's_paw_sphere_muB": 0.0, "guest_bader_charge_e": 1.92, "largest_move_of_a_sheet_atom_A": 0.54, "sheet_bonds_opened": ["S–W from 2.41 to 3.29 Å"], "cell_moment_muB": 0, "gap_between_the_cells_levels_at_Γ_eV": {"r²SCAN+rVV10": 0.5, "HSE06+D3(BJ)": 1.02}, "energy_of_deforming_the_sheet_alone_eV": 4.9}, "lower_minimum_with_an_atom_of_the_sheet_out_of_its_place": {"under_the_deepest_that_counts_on_the_quicker_settings_eV": 0.84, "height_A": 1.77, "from_the_axis_A": 1.83, "nearest_neighbours_A": {"S": [1.97], "W": [2.56, 2.57, 2.57]}, "sheet_bonds_opened": ["S–W from 2.41 to 4.18 Å", "S–W from 2.41 to 4.17 Å", "S–W from 2.41 to 4.18 Å"]}, "path": {"about": "From above to below, in r²SCAN+rVV10 on the quicker settings and the coarser mesh. Energies count from the landing from above, and the images' include the smearing's entropy. Images are only roughly relaxed, on springs, and can lie a few per cent over a saddle. Of two humps in a hop that mirror each other only one was climbed.", "steps": [{"minimum_eV": 0.0, "height_A": 3.76, "nearest_neighbours_A": {"S": [2.2]}}, {"hop": "climbed", "top_eV": 3.09, "images_height_A": [3.76, 3.74, 3.67, 3.57, 3.43, 3.34, 3.11, 2.75, 2.5, 2.22, 1.93, 1.57, 1.19, 0.89, 0.75, 0.37, 0.0], "images_eV": [0.0, 0.03, 0.12, 0.28, 0.52, 0.66, 0.9, 1.84, 1.37, 1.32, 1.7, 2.27, 2.26, 2.65, 3.09, 2.34, 2.23], "images_cell_moment_muB": [2.0, 2.0, 2.0, 2.0, 2.0, 2.0, 2.0, 2.0, 0.0, 0.0, 0.0, 0.0, 0.0, 0.0, 0.0, 0.0, 0.0], "its_dips_relaxed": [{"minimum_eV": 0.69, "height_A": 2.6, "nearest_neighbours_A": {"S": [2.15], "W": [2.67]}}]}, {"minimum_eV": 2.23, "height_A": 0.0, "nearest_neighbours_A": {"W": [2.25, 2.25, 2.25]}}, {"hop": "a copy of another by symmetry", "top_eV": 3.09, "images_height_A": [-0.0, -0.37, -0.75, -0.89, -1.19, -1.57, -1.93, -2.22, -2.5, -2.75, -3.11, -3.34, -3.43, -3.57, -3.67, -3.74, -3.76], "images_eV": [2.23, 2.34, 3.09, 2.65, 2.26, 2.27, 1.7, 1.32, 1.37, 1.84, 0.9, 0.66, 0.52, 0.28, 0.12, 0.03, 0.0], "images_cell_moment_muB": [0.0, 0.0, 0.0, 0.0, 0.0, 0.0, 0.0, 0.0, 0.0, 2.0, 2.0, 2.0, 2.0, 2.0, 2.0, 2.0, 2.0], "its_dips_relaxed": [{"minimum_eV": 0.69, "height_A": -2.6, "nearest_neighbours_A": {"S": [2.15], "W": [2.67]}}]}, {"minimum_eV": 0.0, "height_A": -3.76, "nearest_neighbours_A": {"S": [2.2]}}], "higher_paths_tops_eV": [3.13]}, "structures": {"about": "Cartesian positions in Å, from r²SCAN+rVV10, of the guest and then of 24 of the sheet's atoms about its way.", "cell": [[14.286, 8.248, 0.0], [-14.286, 8.248, 0.0], [0.0, 0.0, 17.0]], "empty": ["W 4.76 -0.92 0.00", "W 3.17 1.83 0.00", "S 4.76 0.92 1.56", "S 4.76 0.92 -1.56", "W 0.00 1.83 0.00", "S 1.59 0.92 1.56", "S 1.59 0.92 -1.56", "S 0.00 3.67 1.56", "S 0.00 3.67 -1.56", "W 1.59 4.58 0.00", "S 3.17 3.67 1.56", "S 3.17 3.67 -1.56", "W 0.00 -3.67 0.00", "W -1.59 -0.92 0.00", "S 0.00 -1.83 1.56", "S 0.00 -1.83 -1.56", "W 1.59 -0.92 0.00", "S 3.17 -1.83 1.56", "S 3.17 -1.83 -1.56", "S -3.17 -1.83 1.56", "S -3.17 -1.83 -1.56", "W -3.17 1.83 0.00", "S -1.59 0.92 1.56", "S -1.59 0.92 -1.56"], "landing_from_above": ["Si 1.59 0.90 3.75", "W 4.76 -0.91 0.00", "W 3.20 1.85 -0.01", "S 4.76 0.92 1.56", "S 4.77 0.92 -1.57", "W -0.02 1.85 -0.01", "S 1.59 0.92 1.56", "S 1.59 0.92 -1.54", "S 0.00 3.66 1.56", "S 0.00 3.67 -1.57", "W 1.59 4.58 0.00", "S 3.18 3.67 1.56", "S 3.18 3.67 -1.57", "W 0.00 -3.67 0.00", "W -1.58 -0.91 0.00", "S 0.00 -1.83 1.56", "S 0.00 -1.84 -1.57", "W 1.59 -0.94 -0.01", "S 3.17 -1.84 1.56", "S 3.18 -1.84 -1.57", "S -3.17 -1.83 1.56", "S -3.17 -1.83 -1.56", "W -3.18 1.83 0.00", "S -1.59 0.92 1.56", "S -1.59 0.92 -1.57"], "top_of_the_path": ["Si 0.18 0.07 0.85", "W 4.76 -0.96 -0.02", "W 3.17 1.87 0.12", "S 4.77 0.88 1.59", "S 4.68 0.94 -1.52", "W -0.01 2.26 0.17", "S 1.58 1.29 1.95", "S 1.53 0.87 -1.26", "S -0.04 4.01 1.72", "S 0.01 3.80 -1.60", "W 1.57 4.68 0.03", "S 3.18 3.76 1.60", "S 3.14 3.64 -1.50", "W 0.00 -3.73 -0.01", "W -1.79 -1.09 0.10", "S 0.02 -1.99 1.69", "S -0.04 -1.90 -1.52", "W 1.81 -1.29 -0.07", "S 3.30 -1.99 1.57", "S 3.32 -1.91 -1.75", "S -3.31 -1.94 1.67", "S -3.22 -1.88 -1.61", "W -3.17 1.85 0.06", "S -1.67 0.95 1.74", "S -1.50 0.91 -1.34"]}, "run_times": ["r²SCAN+rVV10 relaxations of the perfect sheet's unit in VASP, at eight lattice constants (3 atoms): 508 s on 32 vCPUs (AMD EPYC).", "r²SCAN+rVV10 relaxation in VASP, with any trials of other spin states, 13 runs (81 to 82 atoms): 286 to 8,368 s each on 32 vCPUs (AMD EPYC, Intel Xeon).", "a search for resting places and paths, by the learned potential PET-MAD-S 1.6 (82 atoms): 1,560 s on 8 vCPUs (Intel Xeon).", "r²SCAN+rVV10 relaxation of one image across its path, in VASP, 80 runs (82 atoms): 1,007 to 9,910 s each on 16 vCPUs (AMD EPYC, Intel Xeon).", "r²SCAN+rVV10 search for a saddle in VASP, with the guest's vibrations and any trials of other spin states there, 10 runs (82 atoms): 1,333 to 26,038 s each on 32 vCPUs (AMD EPYC, Intel Xeon).", "r²SCAN+rVV10 search for a saddle in VASP, which didn't settle (82 atoms): 3,527 s on 32 vCPUs (AMD EPYC).", "r²SCAN+rVV10 search for the lowest crossing of two spin states, in VASP (82 atoms): 18,111 s on 32 vCPUs (AMD EPYC).", "single points in VASP, with any trials of other spin states, by r²SCAN+rVV10, rev-vdW-DF2, RPBE+D3(0), 3 runs (81 to 82 atoms): 3,449 to 11,634 s each on 16 vCPUs (AMD EPYC).", "single points in VASP, with any trials of other spin states, by r²SCAN+rVV10, HSE06+D3(BJ), 3 runs (81 to 82 atoms): 1,791 to 20,039 s each on 32 vCPUs (AMD EPYC, Intel Xeon).", "single points in VASP, with any trials of other spin states, by r²SCAN+rVV10 (81 atoms): 3,151 s on 16 vCPUs (Intel Xeon).", "the guest's vibrations by finite differences, in r²SCAN+rVV10, in VASP (82 atoms): 2,570 s on 16 vCPUs (AMD EPYC).", "single points in VASP, with any trials of other spin states, by r²SCAN+rVV10, rev-vdW-DF2, RPBE+D3(0) (1 atoms): 722 s on 8 vCPUs (AMD EPYC).", "single points in VASP, with any trials of other spin states, by r²SCAN+rVV10, HSE06+D3(BJ) (1 atoms): 562 s on 8 vCPUs (AMD EPYC).", "single points in VASP, with any trials of other spin states, by r²SCAN+rVV10 (1 atoms): 328 s on 8 vCPUs (AMD EPYC)."]}